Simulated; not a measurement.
{"formula": "CrTa2Te6", "space_group": "P-1", "property": "one free layer's structure and bands, and the energy to peel it off the crystal", "method": {"name": "r²SCAN+rVV10", "program": "dft", "known_error": "Layers with moments or a Hubbard U are all but untested against measurement, and in our tests of r²SCAN+rVV10 on others its exfoliation energies lay within the wide scatter of measurements for three crystals and 35% under the one measurement for a fourth, and of gapless layers only graphene has been compared, whose work function it put 0.3 eV too low."}, "notes": ["The layer's values leave out spin–orbit coupling.", "The free layer keeps the order of spins that it has within the crystal, and no other was tried.", "r²SCAN can give a metal moments that the real one lacks, so the layer's may be false, and so may the bands that it has with them.", "The shortest contact between the crystal's layers is Te–Te.", "The layer was relaxed with about 14 Å of vacuum between its images, keeping its symmetry, and wasn't tested for distortions or unstable vibrations. Its cell is converged to about 0.3% by its stress, with any steps made between relaxations in fixed cells.", "The space group and the ground state are the bulk crystal's, as are the sizes of the errors in the later notes, though their warnings about the method hold for the layer too.", "The remaining notes are on the crystal's structure and ground state.", "r²SCAN+rVV10 can give a metal moments that are too large, or that the real one lacks, and can choose the wrong order."], "caution": "Some of these results are doubtful; see the notes after them.", "structure": {"free_layer": {"layer_group_in_its_standard_setting": "p-1", "cell": {"a": 11.192, "b": 13.491, "gamma": 106.29}, "columns": ["element", "x", "y", "height_Å", "moment_within_its_sphere_μB"], "atoms": [["Cr", 0.6334, 0.6265, -0.013, -2.93], ["Cr", 0.8685, 0.8703, -0.009, 3.01], ["Cr", 0.1315, 0.1297, 0.009, 3.01], ["Cr", 0.3666, 0.3735, 0.013, -2.93], ["Ta", 0.7867, 0.1433, -0.058, 0.27], ["Ta", 0.0529, 0.3718, -0.05, 0.04], ["Ta", 0.2739, 0.6227, -0.016, 0.31], ["Ta", 0.5522, 0.865, -0.015, 0.03], ["Ta", 0.4478, 0.135, 0.015, 0.03], ["Ta", 0.7261, 0.3773, 0.016, 0.31], ["Ta", 0.9471, 0.6282, 0.05, 0.04], ["Ta", 0.2133, 0.8567, 0.058, 0.27], ["Te", 0.8496, 0.2968, -1.909, 0.0], ["Te", 0.3471, 0.7883, -1.827, 0.0], ["Te", 0.6814, 0.7891, -1.813, -0.01], ["Te", 0.1804, 0.2901, -1.802, 0.0], ["Te", 0.0929, 0.5419, -1.796, -0.01], ["Te", 0.7647, 0.5433, -1.776, 0.03], ["Te", 0.0101, 0.7933, -1.707, -0.04], ["Te", 0.5939, 0.0435, -1.698, -0.01], ["Te", 0.5112, 0.2997, -1.687, 0.03], ["Te", 0.2603, 0.0367, -1.662, -0.04], ["Te", 0.4352, 0.5408, -1.595, 0.09], ["Te", 0.9339, 0.0414, -1.564, -0.1], ["Te", 0.0661, 0.9586, 1.564, -0.1], ["Te", 0.5648, 0.4592, 1.595, 0.09], ["Te", 0.7397, 0.9633, 1.662, -0.04], ["Te", 0.4888, 0.7003, 1.687, 0.03], ["Te", 0.4061, 0.9565, 1.698, -0.01], ["Te", 0.9899, 0.2067, 1.707, -0.04], ["Te", 0.2353, 0.4567, 1.776, 0.03], ["Te", 0.9071, 0.4581, 1.796, -0.01], ["Te", 0.8196, 0.7099, 1.802, 0.0], ["Te", 0.3186, 0.2109, 1.813, -0.01], ["Te", 0.6529, 0.2117, 1.827, 0.0], ["Te", 0.1504, 0.7032, 1.909, 0.0]], "relaxed_in": "r²SCAN+rVV10"}, "bulk_crystal": {"cell": {"a": 8.954, "b": 11.057, "c": 11.108, "alpha": 84.6, "beta": 83.78, "gamma": 67.06}, "sites": [["Cr", "2i", 0.0019, 0.3677, 0.1284], ["Cr", "2i", 0.0084, 0.8667, 0.6272], ["Ta", "2i", 0.3159, 0.0503, 0.1317], ["Ta", "2i", 0.3254, 0.5485, 0.6224], ["Ta", "2i", 0.3507, 0.7726, 0.3739], ["Ta", "2i", 0.3551, 0.2843, 0.8548], ["Te", "2i", 0.0013, 0.3776, 0.3744], ["Te", "2i", 0.0036, 0.8838, 0.3832], ["Te", "2i", 0.0073, 0.3842, 0.8828], ["Te", "2i", 0.0076, 0.8768, 0.8746], ["Te", "2i", 0.3208, 0.0416, 0.3787], ["Te", "2i", 0.3212, 0.7893, 0.1237], ["Te", "2i", 0.3228, 0.2894, 0.6134], ["Te", "2i", 0.3269, 0.5444, 0.8737], ["Te", "2i", 0.3279, 0.537, 0.3703], ["Te", "2i", 0.333, 0.292, 0.1161], ["Te", "2i", 0.3372, 0.0409, 0.8741], ["Te", "2i", 0.3389, 0.7912, 0.6258]], "relaxed_in": "r²SCAN+rVV10", "starting_structure": "a guess, made by putting other elements into another crystal's structure, and relaxing or resizing it with learned potentials"}}, "values": {"exfoliation_energy_meV_per_Å2": 21.2, "exfoliation_energy_meV_per_atom": 85, "exfoliation_energy_from_a_better_stacking_meV_per_Å2": 21.9, "layer_band_gap_eV": 0.0, "layer_states_at_fermi_level_per_eV_per_atom": 0.15, "layer_band_overlap_eV": 0.16, "layer_work_function_eV": 4.75, "layer_magnetic_order": "ferrimagnetic", "layer_net_moment_μB_per_formula_unit": 0.55, "layer_thickness_between_outermost_nuclei_Å": 3.82, "layer_strain_when_freed_percent": 0.0, "layer_spacing_in_the_crystal_Å": 6.94, "shortest_contact_between_layers_Å": 3.91}, "ground_state": {"method": "r²SCAN+rVV10", "program": "dft", "energy_above_hull_meV_per_atom": 32, "magnetic_order": "ferrimagnetic", "kind_of_order_is_decided_in_this_method": false}, "notes_on_the_results": {"notes": ["By an estimate from runs of rigid layers, the crystal would gain 0.6 meV/Å² by sliding its layers to another stacking.", "The layer's bands overlap only slightly, and the method makes gaps too narrow, so the real layer may have one.", "Another pattern of opposed spins may be lower in the crystal.", "The remaining notes are on the crystal's structure and ground state.", "The crystal's relaxation began in space group C2/m with 9 atoms in the primitive cell, and didn't keep that symmetry.", "The magnetic order is undecided, since the order that was lowest in rougher runs has no final run on this structure.", "The pattern of the opposed spins is in doubt, since the order that was lowest in rougher runs seems to lack a change of structure by which the ground state gained.", "Against the structure on which the magnetic orders were first compared, the lowest one's relaxation shifts atoms by up to 0.27 Å."]}, "run_times": {"this_property": ["r²SCAN+rVV10 single point, 11 runs (36 atoms, spin-polarised): from 1.9 min (25 k-points, cell with vacuum) to 7.3 min (250 k-points) on 16 vCPUs (AMD EPYC), summing to 54 min.", "r²SCAN+rVV10 relaxation in a fixed cell, 4 runs (36 atoms, 25 k-points, spin-polarised, cell with vacuum): from 4.0 min (5 steps) to 6.1 min (7 steps) on 16 vCPUs (AMD EPYC), summing to 20 min.", "r²SCAN+rVV10 single point with band energies, 2 runs (36 atoms, 25 k-points, spin-polarised, cell with vacuum): 4.7 min (bands at 44 k-points) and 6.0 min (bands at 64 k-points) on 16 vCPUs (AMD EPYC).", "Together these used 23 vCPU-hours."]}}